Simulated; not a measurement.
{"formula": "Cs3TlAs2", "space_group": "Ibam", "property": "orbital make-up of the electronic states", "method": {"name": "r²SCAN+rVV10, with Löwdin's projections of the states", "program": "our DFT code", "known_error": "In our tests on 61 crystals, our DFT code and VASP agreed within 0.05 eV on a centre and 1 point on a share nine times in ten, but another choice of orbitals often changes a share by 10 to 60% of itself, and typically moves a centre by 0.1 eV, or by 0.3 for an early metal's d and 0.7 for a metal's p."}, "notes": ["Our DFT code projects the states on free atoms' orbitals, made orthogonal by Löwdin's method, and our own script averages over energy, so counts and shares are approximate.", "A shell's centre is the mean energy of the middle 80% of its filled states, over all its element's atoms, and its marks are the means around their 10% and 90% points. Its count includes its share of the bonds, so a formally empty shell has one too.", "Energies are from the valence-band top, and states are counted down to −17 eV. A shell may have gaps between its marks, so its centre is a mean and needn't be a level. Weight in a distant band can pull a mark far out, and the centre too.", "The shares of the highest filled and the lowest empty state are means over any states that are degenerate with them. Those within 0.3 eV can differ, since a flatter band nearby can outweigh that state.", "The empty d shell of Cs isn't projected on, so the other atoms' shares take in part of that weight.", "These states are calculated without spin–orbit coupling, which would split Cs 5p and Tl 6p.", "The remaining notes are on the crystal's structure and ground state.", "Without spin–orbit coupling, a narrow gap in r²SCAN+rVV10 of a compound of Sb, Te, Hg or Tl can be too wide as well as too narrow."], "caution": "Some of these results are doubtful; see the notes after them.", "structure": {"cell": {"a": 8.373, "b": 15.733, "c": 7.329}, "sites": [["Cs", "4a", 0, 0, 0.25], ["Cs", "8j", 0.2197, 0.3257, 0], ["Tl", "4b", 0.5, 0, 0.25], ["As", "8j", 0.1799, 0.5959, 0]], "relaxed_in": "r²SCAN+rVV10", "starting_structure": "a calculated one from the Alexandria database"}, "values": {"filled_shells": {"Cs 5p": {"electrons_per_atom": 5.9, "centre_eV": -9.55, "lower_mark_eV": -10.3, "upper_mark_eV": -8.9}, "Tl 6s": {"electrons_per_atom": 1.3, "centre_eV": -5.89, "lower_mark_eV": -10.3, "upper_mark_eV": -4.9}, "Tl 6p": {"electrons_per_atom": 1.8, "centre_eV": null, "lower_mark_eV": null, "upper_mark_eV": -0.9}, "As 4s": {"electrons_per_atom": 1.7, "centre_eV": -9.3, "lower_mark_eV": -11.4, "upper_mark_eV": -6.5}, "As 4p": {"electrons_per_atom": 4.2, "centre_eV": -0.91, "lower_mark_eV": -3.8, "upper_mark_eV": -0.2}}, "shares_within_0.3_eV_of_the_valence_band_top_percent": {"As 4p": 89, "Tl 6p": 1, "the rest": 10}, "shares_within_0.3_eV_of_the_conduction_band_bottom_percent": {"As 4p": 23, "As 4s": 15, "Tl 6s": 3, "the rest": 59}, "shares_of_the_highest_filled_state_percent": {"As 4p": 90, "the rest": 10}, "shares_of_the_lowest_empty_state_percent": {"As 4s": 18, "As 4p": 14, "Tl 6s": 2, "the rest": 66}}, "ground_state": {"method": "r²SCAN+rVV10", "program": "our DFT code", "energy_above_hull_meV_per_atom": 30, "magnetic_order": "none"}, "notes_on_the_results": {"notes": ["Part of Tl 6p lies far down, among the s bands, which pull its lower mark down to −10.3 eV, and can pull its centre too, which comes out at −3.73 eV, so neither is given as a value.", "The highest energy at which Cs 5p holds most of the states is −8.69 eV, with no empty range between that and the next filled states.", "The rest of the states lies in shells that aren't named, such as most elements' outer s, or in no orbital, as between the atoms. At the conduction-band bottom it is so large that the named shells are a poor description. Most metals' empty p shells aren't projected on, so their neighbours' counts and shares take in part of that weight."]}, "run_times": {"this_property": ["Our DFT code, r²SCAN+rVV10 single point with density of states (12 atoms, 5×5×5 k-mesh, 9×9×9 k-mesh for the density of states): 82 s on 16 vCPUs (Intel Xeon)."]}}